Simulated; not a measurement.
{"formula": "YPd6Ga4", "space_group": "P-6m2", "property": "optical response and colour of a metal", "method": {"name": "r²SCAN", "program": "dft", "known_error": "In our tests on 21 metals, its reflectance near 633 nm missed the measured one by 4 percentage points in the median, but by 19 to 28 in copper, TiN and AuAl₂, and in an earlier test by 38 in VN."}, "notes": ["The spectrum is that of independent particles, without local fields or spin–orbit coupling. The free electrons' damping isn't calculated, but taken as 0.1 eV. The transitions between bands are smeared by 0.1 eV, and their lifetimes, which would smooth peaks and dips, are left out.", "A reflectance is a flat surface's at normal incidence, and the colour is that of its mirror reflection in daylight. They and ε are means over polarisations. The film is free-standing and has that mean ε, and the sunlight is AM1.5G. The sphere is far smaller than the wavelength, and a value for a range is a mean over photon energy.", "The lowest plasmon is taken as the first energy at which ε₁ rises through zero with an ε₂ under 2, or under 5 if that zero is sharp. The strongest peak of energy loss can lie far higher. Over 8 eV ε₁ often grazes zero, so the plasmon can be many eV wide, and another zero could have counted. Its energy hasn't been tested against measurement."], "values": {"unscreened_plasma_energy_of_free_electrons_eV": 4.09, "least_unscreened_plasma_energy_over_polarisations_eV": 3.92, "polarisation_of_plasmon_and_onset": "along c", "lowest_plasmon_eV": 13.2, "interband_onset_eV": null, "reflectance_percent": {"450 nm": 51, "550 nm": 49, "633 nm": 56, "650 nm": 57}, "permittivity_at_633_nm": {"ε1": -4.4, "ε2": 17}, "interband_ε2": {"0.5 eV": 58, "0.75 eV": 37, "1 eV": 44, "1.25 eV": 28, "1.5 eV": 20, "2 eV": 16, "3 eV": 12, "5 eV": 6.3}, "plasmonic_quality_−ε1/ε2_at_633_nm": 0.26, "colour_CIELAB": {"L*": 77, "a*": 5, "b*": 0, "C*": 5}, "sunlight_absorbed_by_an_opaque_piece_percent": 40, "daylight_through_a_10_nm_film_percent": 30, "width_of_hyperbolic_range_eV": 0.0, "absorption_of_a_small_sphere_in_water_um2_per_um3": {"400 to 700 nm": 18, "700 to 1350 nm": 5.6}, "mean_interband_ε2_from_800_to_2500_nm": 36}, "structure": {"cell": {"a": 7.288, "c": 3.875}, "sites": [["Y", "1a", 0, 0, 0], ["Pd", "3j", 0.5334, 0.4666, 0], ["Pd", "3k", 0.1979, 0.8021, 0.5], ["Ga", "1c", "1/3", "2/3", 0], ["Ga", "3k", 0.801, 0.199, 0.5]], "relaxed_in": "r²SCAN", "starting_structure": "a calculated one from the Alexandria database"}, "ground_state": {"method": "r²SCAN", "program": "dft", "energy_above_hull_meV_per_atom": 0, "magnetic_order": "none"}, "notes_on_the_results": {"notes": ["The free electrons' plasma energy is 4.09 eV (3.9 across c and 4.4 along c). The plasmon is given for light polarised along c, where the crystal conducts best. That polarisation's ε₁ first rises through zero at 4.58 eV, but with an ε₂ of 6.8 that is too damped to count as a plasmon. The lowest zero that is sharp, or has little loss, is the plasmon at 13.20 eV.", "For light polarised along c, the ε₂ of the transitions between bands is already over 1 at 0.3 eV, the lowest energy that is looked at, so no onset is given. A clear window, in which it stays under 1 just above the plasmon, is looked for only where the plasmon lies under 5 eV.", "At 633 nm, depending on the polarisation, it reflects 53% across c and 62% along c, a contrast of 8 points by the unrounded values.", "The absorption of a small sphere of it in water has no strong, clear peak between 0.5 and 5 eV, but rises to 71 μm² per μm³ by 5 eV. The sphere's plasmon needs ε₁ near −3.5 and a small ε₂.", "From 4.58 eV to 4.80 eV, ε₁ is negative for one polarisation and positive for another, and that is the widest of several such stretches. But to count as hyperbolic it has to be larger in size than ε₂ in both, and no such range is 0.05 eV wide. Within that stretch it comes nearest at 4.72 eV, where ε is −1.5 + 7.1i across c and 0.14 + 7.0i along c."]}, "run_times": {"this_property": ["r²SCAN single point with independent-particle optics (11 atoms, 396 k-points, 177 bands, k·p interpolation between the k-points): 2.0 min on 4 vCPUs (AMD EPYC)."]}}